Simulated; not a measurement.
{"formula": "BaZrSi2O7", "space_group": "C2", "property": "elastic stiffness", "method": {"name": "r²SCAN, from the stresses under strains of about 1% with the atoms relaxed, at 0 K", "program": "dft", "known_error": "In our tests of r²SCAN on semiconductors and insulators without moments, the bulk modulus was typically 6% from the measured one (167 crystals), and the shear modulus 4%, mostly too high (57)."}, "notes": ["The constants are the independent ones, in Voigt's notation, with x along a and y in the plane of a and b.", "The first three moduli are a polycrystal's, as Hill's means of Reuss's and Voigt's bounds, and they give the sound speeds and the Debye temperature. The hydrostatic bulk modulus is a single crystal's, in the limit of zero pressure. The minimum conductivity is Cahill's estimate of what vibrations alone would carry in the same solid fully disordered, at high temperature, and isn't the crystal's.", "An elastically stable crystal can still have unstable vibrations.", "The remaining notes are on the crystal's structure and ground state.", "The gap in r²SCAN is typically 20 to 30% too narrow, by our tests."], "caution": "Some of these results are doubtful; see the notes after them.", "structure": {"cell": {"a": 7.192, "b": 8.848, "c": 4.718, "beta": 98.82}, "sites": [["Ba", "2a", 0, 0, 0], ["Zr", "2a", 0, 0.5931, 0], ["Si", "4c", 0.2066, 0.2704, 0.4312], ["O", "2b", 0, 0.2029, 0.5], ["O", "4c", 0.1481, 0.77, 0.2739], ["O", "4c", 0.164, 0.4287, 0.2533], ["O", "4c", 0.2117, 0.6449, 0.7721]], "relaxed_in": "r²SCAN", "starting_structure": "a calculated one from the Alexandria database"}, "values": {"bulk_modulus_GPa": 133, "shear_modulus_GPa": 59.9, "young_modulus_GPa": 156, "poisson_ratio": 0.3, "elastically_stable": true, "elastic_constants_GPa": {"C11": 295, "C12": 78.8, "C13": 95.1, "C22": 169, "C23": 117, "C33": 203, "C44": 90.7, "C55": 82.9, "C66": 46.5, "C15": -10.0, "C25": 43.0, "C35": 13.0, "C46": 25.6}, "density_g_per_cm3": 4.44, "hydrostatic_bulk_modulus_GPa": 127, "bulk_modulus_bounds_GPa": [127, 139], "shear_modulus_bounds_GPa": [50.7, 69.0], "universal_anisotropy_index": 1.9, "bulk_over_shear_modulus": 2.22, "young_moduli_along_x_y_z_GPa": [236, 81.9, 114], "linear_compressibilities_along_x_y_z_per_TPa": [1.51, 4.72, 1.66], "longitudinal_sound_speed_km_per_s": 6.92, "transverse_sound_speed_km_per_s": 3.67, "mean_sound_speed_km_per_s": 4.1, "debye_temperature_K": 513, "minimum_lattice_thermal_conductivity_W_per_m_K": 1.4}, "ground_state": {"method": "r²SCAN", "program": "dft", "energy_above_hull_meV_per_atom": 76, "magnetic_order": "none"}, "notes_on_the_results": {"notes": ["The crystal is so anisotropic that its polycrystal's shear modulus, and what follows from that, is only a rough guide.", "The remaining notes are on the crystal's structure and ground state.", "The crystal lies 76 meV per atom above another structure of this formula, one built by analogy with a form of SrZrSi₂O₇, in space group P2_1/c."]}, "run_times": {"this_property": ["r²SCAN relaxation in a fixed cell for the elastic constants, 9 runs (11 atoms, 128 k-points): from 8 s (5 steps) to 34 s (6 steps) on 16 vCPUs, summing to 3.0 min."]}}